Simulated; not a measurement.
{"material": "amorphous SiO₂/largely crystalline HfO₂ with an oxide layer of 75% Lu and 25% Sr", "family": "dipole layers between amorphous silica and largely crystalline hafnia", "design": {"dopant": "Lu", "codopant": "Sr", "share": 25}, "added_cations_1e14_per_cm2": {"Lu": 5.44, "Sr": 1.81}, "method": "Learned potentials made this structure. NEP89 quenched the two films, and PET-MAD relaxed them, and then, with every mass set to 25 u, melted the middle of the stack at 5000 K, held it at 3200 K for 4.5 ps, cooled it to 1400 K in 9 ps and then to 100 K, and relaxed it. r²SCAN at 500 eV (PAW, Γ point, dipole correction) then relaxed it for up to 12 steps, towards 0.12 eV/Å. Atoms tagged 0 stayed where the potentials put them, and those tagged 2 moved as one body. The undoped stacks' and crystalline oxides' values were calculated beforehand in the DFT code, with the same PAW files. A threshold shift is the vacuum step of a blank, which is the same stack with a layer of HfO₂, less this stack's.", "check_against_measurements": "This method missed its check: for six elements, differences between mean shifts were 0.32 V off, where 0.25 was allowed and predicting no change gives 0.44. That supports a large change's direction, and not its size. The other quantities are unchecked. No measured shift was compared for Lu. Measured with Sr alone, in other stacks: the most negative of five caps of unknown dose (Kirsch et al., Applied Physics Letters, 2008), whose shifts were 0.25 to 0.6 V in size (Sivasubramani et al., VLSI Symposium 2007).", "limits": "There is no silicon channel, gate metal or fixed charge, and the layer was put at the interface by hand. The potentials have no explicit long-range electrostatics. PET-MAD's energies favour large dipoles more than r²SCAN's do, so it probably exaggerates differences between layers. The slab's free faces can set its gap. The melt's height is fixed by an assumed volume for each oxide, which the added thickness mostly repeats.", "note": "This is one small glass. Its step scatters from glass to glass by 0.6 to 1.2 V, depending on the layer, so only the mean of many is a prediction. A state's shares are as the DFT code divides it among the atoms, and another division would give other shares.", "zero_of_the_shifts": "The blank only adds HfO₂ to HfO₂, which should shift nothing, yet its vacuum step lies 0.26 ± 0.05 V from that of the stack with no layer, for an unknown cause. So the zero of these shifts is unsure by about that much, and those from the blank were mostly more negative than the measured ones.", "threshold_shift_of_all_cells_V": {"mean": -0.418, "standard_error": 0.079, "cells": 126, "mean_from_the_stack_with_no_layer": -0.154}, "r2SCAN": {"vacuum_step_hafnia_less_silica_eV": -1.909, "slab_gap_eV": 3.578, "highest_filled_state_shares": {"O": 0.85, "Si": 0.0, "Hf": 0.02, "Lu": 0.13, "Sr": 0.01}, "lowest_empty_state_shares": {"O": 0.42, "Si": 0.0, "Hf": 0.58, "Lu": 0.0, "Sr": 0.0}, "threshold_shift_V": 0.232, "largest_force_left_eV_per_angstrom": 0.299, "dopants": {"Lu": {"effective_coordination_number": 4.85, "oxygen_bond_angstrom": 2.194, "share_of_its_oxygens_on_Si": 0.46, "share_of_its_oxygens_on_Hf": 0.61}, "Sr": {"effective_coordination_number": 4.16, "oxygen_bond_angstrom": 2.471, "share_of_its_oxygens_on_Si": 0.22, "share_of_its_oxygens_on_Hf": 0.67}}, "Si_O_Si_bridges": 42, "oxygens_on_one_Si": 12, "O_O_bonds": 0}, "structure_from_the_learned_potentials": {"cell_angstrom": [10.5, 10.5, 29.0], "elements": "O O O O Si O O Si Si Si O O Si O O O O Si Si O O O O O Si Si O Si O O O O O Si Si Si O Si Si Si Si O O O O O O Si O O O O O O O O O O Si Si Si O O Si O O Si O O O Si O O O Hf O O Hf O O O Hf O O Hf O Hf Hf O O O O Hf Hf Hf O O O Hf Hf O O O O O O O Hf Hf Hf Hf O O Hf Hf O O O O Hf O O Hf Hf O Hf O Hf O O O Hf O O O O O O Hf O O O O O O Lu O O Lu O Lu Lu O Lu O O O O Sr Lu O Sr O", "tags": "0100101111100111011011101001101010000000011100100110101000010000011011102121121212222122211211122112222222111111122211111211211212121212222212111111111111111111111", "positions_angstrom": [[6.782, 2.084, 7.472], [5.636, 8.266, 11.396], [2.41, 1.189, 8.27], [6.141, 0.869, 5.233], [1.854, 4.543, 13.521], [6.708, 7.78, 6.501], [5.614, 0.37, 12.34], [9.206, 2.254, 11.123], [10.171, 4.765, 9.692], [5.905, 9.273, 12.659], [0.539, 2.229, 17.593], [4.824, 8.987, 5.354], [7.979, 6.825, 6.919], [3.663, 3.63, 9.896], [5.43, 5.778, 12.258], [0.486, 5.328, 13.1], [10.348, 5.186, 8.154], [2.538, 0.512, 9.752], [8.471, 7.135, 9.834], [9.706, 1.882, 7.875], [1.813, 1.83, 10.636], [8.451, 7.145, 13.54], [9.628, 6.124, 10.342], [5.014, 4.557, 7.67], [6.216, 1.587, 11.388], [10.426, 5.354, 6.539], [1.465, 5.712, 6.087], [8.545, 7.54, 15.196], [2.012, 9.491, 9.38], [2.702, 5.34, 8.365], [1.111, 4.415, 10.304], [10.083, 3.88, 5.982], [9.183, 3.543, 10.12], [9.359, 0.531, 8.709], [7.016, 2.098, 5.86], [4.957, 0.007, 5.961], [5.346, 5.989, 5.411], [6.513, 0.741, 8.329], [1.21, 9.049, 7.993], [5.143, 7.518, 6.021], [9.977, 2.309, 6.328], [7.067, 6.438, 10.177], [7.549, 9.434, 12.865], [1.426, 3.498, 14.663], [9.336, 6.486, 6.044], [7.905, 10.429, 8.348], [3.735, 0.38, 10.763], [2.366, 6.455, 7.238], [0.948, 1.643, 5.994], [4.997, 8.844, 13.912], [6.14, 1.221, 9.818], [7.331, 5.355, 7.108], [8.682, 8.349, 10.878], [8.602, 1.874, 5.52], [4.618, 6.176, 9.836], [1.222, 7.476, 7.783], [6.362, 3.542, 5.459], [3.753, 7.246, 6.884], [2.174, 0.802, 6.674], [5.67, 6.677, 10.978], [5.979, 4.816, 6.389], [10.334, 9.829, 8.268], [5.356, 10.391, 7.558], [4.13, 4.898, 8.986], [1.809, 9.721, 6.645], [2.504, 0.347, 13.886], [2.257, 3.396, 10.68], [3.577, 0.885, 5.853], [9.583, 0.924, 10.256], [5.344, 2.815, 11.958], [8.762, 8.383, 12.502], [8.545, 7.534, 8.239], [7.74, 5.443, 21.941], [9.834, 0.999, 20.071], [2.488, 6.562, 22.238], [7.072, 0.982, 17.216], [10.067, 2.476, 12.453], [9.49, 1.31, 22.239], [10.005, 6.939, 15.6], [7.738, 7.969, 21.749], [6.939, 3.591, 16.77], [4.238, 3.978, 23.338], [4.23, 2.722, 21.754], [5.989, 7.935, 23.7], [2.488, 1.313, 22.239], [9.308, 6.249, 20.211], [5.99, 6.561, 22.232], [4.238, 9.227, 23.336], [2.491, 5.128, 23.767], [4.343, 3.772, 17.388], [7.696, 5.966, 18.36], [0.735, 7.968, 21.751], [7.822, 7.74, 19.543], [3.284, 0.052, 18.369], [4.254, 3.363, 19.369], [5.992, 5.126, 23.761], [0.737, 2.719, 21.756], [6.063, 6.725, 20.229], [3.678, 9.923, 15.152], [5.99, 1.311, 22.237], [9.489, 2.683, 23.709], [2.486, 7.935, 23.707], [5.989, 10.375, 23.764], [2.49, 10.377, 23.765], [4.238, 0.196, 21.945], [7.738, 2.719, 21.753], [4.694, 1.582, 18.79], [5.362, 2.086, 16.478], [7.917, 4.673, 19.894], [0.655, 2.591, 19.505], [4.395, 7.616, 19.449], [6.557, 8.686, 18.492], [3.285, 1.24, 16.593], [0.738, 9.224, 23.336], [7.739, 9.223, 23.334], [9.49, 10.374, 23.766], [2.586, 3.649, 12.298], [4.183, 9.232, 17.04], [2.48, 8.146, 15.199], [6.246, 5.465, 16.926], [4.702, 2.846, 14.654], [7.74, 0.194, 21.947], [5.649, 4.292, 13.558], [3.463, 6.504, 15.865], [9.488, 7.932, 23.704], [0.472, 9.831, 19.968], [2.686, 6.779, 20.029], [7.74, 3.977, 23.334], [6.071, 4.046, 19.701], [9.488, 5.126, 23.763], [4.642, 6.549, 17.636], [0.74, 3.975, 23.34], [4.174, 9.495, 19.702], [5.988, 2.686, 23.705], [2.069, 1.055, 19.989], [0.74, 0.192, 21.946], [0.741, 5.441, 21.947], [2.488, 2.686, 23.711], [9.491, 6.56, 22.234], [4.23, 7.971, 21.751], [9.522, 8.741, 19.257], [4.238, 5.445, 21.946], [5.451, 0.403, 15.335], [9.291, 3.519, 19.141], [7.259, 6.946, 15.969], [0.868, 7.296, 14.03], [9.307, 2.36, 15.346], [8.455, 9.144, 15.47], [2.211, 3.266, 16.649], [5.134, 5.515, 15.206], [3.561, 1.518, 12.593], [6.594, 9.528, 16.566], [2.247, 3.756, 19.168], [8.666, 2.325, 17.263], [1.581, 9.378, 18.449], [7.511, 4.226, 13.786], [10.249, 8.833, 12.96], [2.755, 5.794, 13.998], [0.763, 6.71, 18.462], [9.52, 3.877, 13.968], [2.063, 5.506, 16.727], [9.629, 0.464, 14.033], [7.754, 1.873, 11.751]]}, "structure_after_r2SCAN": {"cell_angstrom": [10.5, 10.5, 29.0], "elements": "O O O O Si O O Si Si Si O O Si O O O O Si Si O O O O O Si Si O Si O O O O O Si Si Si O Si Si Si Si O O O O O O Si O O O O O O O O O O Si Si Si O O Si O O Si O O O Si O O O Hf O O Hf O O O Hf O O Hf O Hf Hf O O O O Hf Hf Hf O O O Hf Hf O O O O O O O Hf Hf Hf Hf O O Hf Hf O O O O Hf O O Hf Hf O Hf O Hf O O O Hf O O O O O O Hf O O O O O O Lu O O Lu O Lu Lu O Lu O O O O Sr Lu O Sr O", "tags": "0100101111100111011011101001101010000000011100100110101000010000011011102121121212222122211211122112222222111111122211111211211212121212222212111111111111111111111", "positions_angstrom": [[6.782, 2.084, 7.472], [5.737, 8.16, 11.234], [2.41, 1.189, 8.27], [6.141, 0.869, 5.233], [1.895, 4.321, 13.472], [6.708, 7.78, 6.501], [5.748, 0.26, 12.271], [9.262, 2.261, 11.121], [10.251, 4.786, 9.709], [5.88, 9.124, 12.537], [0.707, 1.684, 17.401], [4.824, 8.987, 5.354], [7.979, 6.825, 6.919], [3.69, 3.579, 9.838], [5.637, 5.659, 12.257], [0.522, 5.008, 12.955], [10.348, 5.186, 8.154], [2.544, 0.496, 9.748], [8.52, 7.117, 9.834], [9.706, 1.882, 7.875], [1.771, 1.782, 10.581], [8.634, 6.856, 13.357], [9.754, 6.184, 10.336], [5.014, 4.557, 7.67], [6.289, 1.528, 11.359], [10.426, 5.354, 6.539], [1.465, 5.712, 6.087], [8.584, 6.916, 15.056], [2.023, 9.479, 9.374], [2.702, 5.34, 8.365], [1.197, 4.389, 10.289], [10.083, 3.88, 5.982], [9.253, 3.574, 10.146], [9.359, 0.531, 8.709], [7.016, 2.098, 5.86], [4.957, 0.007, 5.961], [5.346, 5.989, 5.411], [6.513, 0.741, 8.329], [1.21, 9.049, 7.993], [5.143, 7.518, 6.021], [9.977, 2.309, 6.328], [7.172, 6.282, 10.13], [7.444, 9.111, 13.069], [1.595, 3.198, 14.586], [9.336, 6.486, 6.044], [7.905, 10.429, 8.348], [3.747, 0.373, 10.761], [2.366, 6.455, 7.238], [0.948, 1.643, 5.994], [4.743, 8.653, 13.565], [6.139, 1.196, 9.806], [7.331, 5.355, 7.108], [8.609, 8.336, 10.9], [8.602, 1.874, 5.52], [4.653, 6.114, 9.875], [1.222, 7.476, 7.783], [6.362, 3.542, 5.459], [3.753, 7.246, 6.884], [2.174, 0.802, 6.674], [5.791, 6.551, 10.948], [5.979, 4.816, 6.389], [10.334, 9.829, 8.268], [5.356, 10.391, 7.558], [4.13, 4.898, 8.986], [1.809, 9.721, 6.645], [2.514, 0.176, 13.802], [2.307, 3.316, 10.643], [3.577, 0.885, 5.853], [9.583, 0.918, 10.254], [5.375, 2.731, 11.905], [8.755, 8.292, 12.53], [8.545, 7.534, 8.239], [7.885, 4.744, 21.781], [10.004, 0.326, 19.897], [2.633, 5.863, 22.077], [7.302, 0.448, 16.966], [10.134, 2.434, 12.44], [9.635, 0.611, 22.079], [9.864, 5.938, 15.334], [7.883, 7.27, 21.589], [7.045, 3.044, 16.8], [4.383, 3.279, 23.177], [4.375, 2.022, 21.594], [6.134, 7.235, 23.54], [2.633, 0.614, 22.079], [9.389, 5.567, 20.052], [6.135, 5.861, 22.072], [4.383, 8.528, 23.175], [2.636, 4.429, 23.607], [4.488, 3.181, 17.307], [7.766, 5.373, 18.14], [0.88, 7.269, 21.591], [7.94, 7.114, 19.346], [3.421, -0.625, 18.192], [4.394, 2.656, 19.261], [6.137, 4.427, 23.601], [0.882, 2.02, 21.596], [6.225, 6.088, 20.066], [3.601, 9.528, 15.001], [6.135, 0.612, 22.077], [9.634, 1.984, 23.549], [2.631, 7.236, 23.547], [6.134, 9.676, 23.604], [2.635, 9.678, 23.605], [4.383, -0.503, 21.785], [7.883, 2.019, 21.593], [4.886, 0.914, 18.578], [5.54, 1.526, 16.379], [7.997, 4.053, 19.671], [0.795, 1.925, 19.324], [4.493, 6.91, 19.38], [6.833, 8.201, 18.286], [3.336, 0.661, 16.498], [0.884, 8.525, 23.176], [7.884, 8.524, 23.174], [9.635, 9.674, 23.606], [2.714, 3.512, 12.255], [4.071, 8.404, 16.733], [2.24, 7.92, 15.037], [6.288, 4.922, 16.686], [4.831, 2.407, 14.558], [7.884, -0.505, 21.787], [5.636, 4.093, 13.512], [3.458, 6.374, 15.866], [9.633, 7.233, 23.543], [0.624, 9.141, 19.822], [2.785, 6.083, 19.944], [7.886, 3.278, 23.174], [6.146, 3.392, 19.706], [9.633, 4.427, 23.603], [4.808, 5.974, 17.591], [0.884, 3.276, 23.18], [4.405, 8.814, 19.448], [6.133, 1.987, 23.545], [2.263, 0.388, 19.813], [0.884, -0.507, 21.786], [0.886, 4.742, 21.787], [2.633, 1.986, 23.551], [9.636, 5.861, 22.074], [4.375, 7.272, 21.591], [9.716, 8.014, 19.164], [4.383, 4.746, 21.786], [5.484, -0.202, 15.348], [9.452, 2.912, 19.023], [7.17, 6.515, 15.729], [0.734, 6.981, 13.877], [9.444, 2.119, 15.198], [8.804, 8.444, 15.52], [2.412, 2.847, 16.55], [4.949, 5.164, 15.137], [3.705, 1.418, 12.66], [6.868, 8.974, 16.346], [2.386, 3.117, 19.056], [8.838, 1.818, 17.089], [1.745, 8.693, 18.327], [7.414, 4.127, 14.138], [10.247, 8.758, 12.936], [2.68, 5.637, 13.985], [0.85, 5.945, 18.518], [9.487, 3.819, 14.064], [2.231, 5.149, 16.72], [10.635, 0.503, 13.902], [7.783, 1.956, 11.713]]}, "run_times": ["melt and quench of 2 cells with the learned potential PET-MAD, 64 runs (163 atoms): 2,035 to 5,457 s each on 4 vCPUs (AMD EPYC, Intel Xeon).", "r²SCAN relaxation, 127 runs (163 atoms): 138 to 1,285 s each on 16 vCPUs (AMD EPYC, Intel Xeon).", "HSE06 single point, 4 runs (163 atoms): 678 to 1,212 s each on 16 vCPUs (Intel Xeon)."]}